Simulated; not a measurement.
{"step": "CH3NCH2* → CH3NCH* + H*", "face": "IrSi(011)", "about": "Part of a network of reactions for the thermal atomic layer deposition of IrSi on itself. The slab was cut from the crystal at rev-vdW-DF2's lattice (a = 5.556, b = 3.295, c = 6.265 Å), and is 7.4 Å thick, with its lowest 50% of atoms held and Si outermost. In rev-vdW-DF2 it had the lowest surface energy, by only 1 to 3%, of 38 endings of 9 low-index faces that aren't polar, each in its smallest cell, at chemical potentials midway between those of the film's equilibria with its two neighbouring solids. In rev-vdW-DF2's tests of this slab with Cl, CO and an adatom, a finer k-mesh than the energies' moved an energy of adsorption by up to 0.03 eV (1.6%), and more held layers by 0.07 eV (4.1%), where the percentages are of those energies' mean size.", "method": "Plane-wave PAW DFT in our DFT code. rev-vdW-DF2 made the structures and vibrations, from starts that learned potentials proposed, and r²SCAN+rVV10, optB88-vdW and RPBE are single points on those structures. optB88-vdW is close kin to rev-vdW-DF2, so their agreement shows little, and RPBE has no dispersion, so it binds large fragments too weakly. A star marks what is adsorbed. Each fragment is alone in its cell on a clean face, where a film that grows is crowded and rough. Energies are electronic, with no zero-point energy unless they say so. The slab is Ir48Si48, with its lowest 48 atoms held, in a cell of 1.57 nm² by 25 Å, with a dipole correction. Its k-mesh is 2×2 shifted for structures and 2×2 shifted for energies, which are extrapolated from a Gaussian smearing of 0.2 eV. Each energy had a search for lower electronic states. rev-vdW-DF2's also tested for a magnet, and the other methods have spin only where it found one. Wavenumbers are with the slab held still, so by the reduced mass the stretch of a bond to one of its atoms is too low, by up to about half where that atom is much the lighter. Reactants and products are each at their lowest found, and apart, from runs that aren't among those timed here. Free molecules and solids were relaxed in rev-vdW-DF2 too, in cells and meshes of their own, and each method has one cutoff for them and the slab. Atoms count as bonded within 1.22 times the sum of their covalent radii plus 0.1 Å, and hollows of different stacking aren't told apart.", "search": "The learned potential PET-MAD began 18 scans and 40 guesses with the bonds half made, and refined the lowest, which it also tried at 24 other places. Another learned potential climbed from 32 copies of the lowest tops. DFT tried 4 of the lowest paths, and a lower one may exist. Moves between sites and conformers are taken to be faster than the step. One calculator jumped between all these structures, which is the likely cause of any warning on its trajectory's energy.", "known_errors": ["Against 15 barriers of small molecules on Ru, Rh, Ir and NiAl, derived from measurements (three are those of functionals that match molecular beams, one of them RPBE), the mean absolute error was 0.41 eV (46% of the mean size) in rev-vdW-DF2, 0.50 (55%) in r²SCAN+rVV10, 0.35 (39%) in optB88-vdW and 0.16 (18%) in RPBE. On average rev-vdW-DF2 put the 7 from the gas 0.56 eV (77%) too low, the 5 splittings on the surface 0.29 eV (31%) too low and the 3 recombinations 0.28 eV (22%) too high. In rev-vdW-DF2, 29 differences between them of over 0.2 eV (0.87 on average) were 58% off, and 86% had the right sign. So rev-vdW-DF2 missed our pass mark (0.2 eV and 25%, with differences under 50% off and 85% right in sign). RPBE met it. Trends between faces are barely tested. No measured case had a halogen, a precursor or a large ligand, or was on Mo or a silicide.", "A random 162 steps were searched again on PET-MAD alone, about three times as hard and from another seed. In rev-vdW-DF2 its top was over 0.1 eV lower (about 14% of a typical barrier) in 24, and that much higher in 11. Only 10 of the lower ones were converged saddles that lead to the products, and those were at most 0.5 eV lower.", "As a test of the program alone, VASP made r²SCAN+rVV10 single points on the same structures for 1099 steps of smaller fragments without spin. Its barriers differed from our DFT code's by a mean 0.004 eV (0.6% of their mean size), and by at most 0.03."], "outcome": "The top is a saddle that was converged on DFT's forces, with a negative curvature along its mode. DFT relaxations from its two sides gave the structures before and after it. Those could stop at 0.05 eV/Å, so either may be a shelf and no true minimum.", "top_above_the_reactants_eV": {"rev-vdW-DF2": 0.35, "r²SCAN+rVV10": 0.39, "optB88-vdW": 0.39, "RPBE": 0.38, "range": "0.04 eV, 11% of their mean size (0.04 eV without RPBE)"}, "top_above_the_free_molecule_eV": {"rev-vdW-DF2": -1.35, "r²SCAN+rVV10": -1.61, "optB88-vdW": -1.25, "RPBE": -0.46, "range": "1.15 eV, 99% of their mean size (0.36 eV without RPBE)", "signs": "agree"}, "reaction_energy_eV": {"rev-vdW-DF2": -0.29, "r²SCAN+rVV10": -0.41, "optB88-vdW": -0.22, "RPBE": -0.28, "range": "0.19 eV, 63% of their mean size (0.19 eV without RPBE)", "signs": "agree"}, "rates": {"about": "By transition-state theory, at kT/h over the highest in free energy of the top and the two sides, with no tunnelling, diffusion or count of equivalent paths. Where two fragments meet, a constant is per site, and is to be multiplied by both coverages. The adsorbate's atoms vibrate harmonically on a rigid slab, with imaginary modes and those under 50 cm⁻¹ raised to that, which understates the entropy of what is loosely bound.", "°C": [200, 300, 400], "forward": {"rev-vdW-DF2_zero_point_change_to_the_top_eV": -0.12, "rev-vdW-DF2_prefactor_over_the_top_at_300_°C_per_s": "5.8e+12", "log10_rate_constant_per_s": {"rev-vdW-DF2": [10.3, 10.7, 11.1], "r²SCAN+rVV10": [9.9, 10.4, 10.8], "optB88-vdW": [9.8, 10.4, 10.8], "RPBE": [9.9, 10.5, 10.9], "range": [0.5, 0.3, 0.3], "range_without_RPBE": [0.5, 0.3, 0.3]}}, "backward": {"rev-vdW-DF2_zero_point_change_to_the_top_eV": -0.04, "rev-vdW-DF2_prefactor_over_the_top_at_300_°C_per_s": "6.2e+12", "log10_rate_constant_per_s": {"rev-vdW-DF2": [6.3, 7.5, 8.3], "r²SCAN+rVV10": [4.7, 6.1, 7.1], "optB88-vdW": [6.7, 7.8, 8.6], "RPBE": [6.1, 7.3, 8.1], "range": [2.0, 1.7, 1.5], "range_without_RPBE": [2.0, 1.7, 1.5]}}, "from_the_gas": {"about": "Of an ideal gas that is trapped at every collision, and then either leaves or takes this step, on 15 sites a nm².", "collisions_per_site_and_s_at_10_Pa": [12000.0, 11000.0, 10000.0], "log10_chance_per_collision": {"rev-vdW-DF2": [0.0, 0.0, 0.0], "r²SCAN+rVV10": [0.0, 0.0, 0.0], "optB88-vdW": [0.0, 0.0, 0.0], "RPBE": [-0.1, -0.4, -0.8], "range": [0.1, 0.4, 0.8], "range_without_RPBE": [0.0, 0.0, 0.0]}}}, "in_rev-vdW-DF2": {"apart": {"CH3NCH2*": "C to 1 Ir; N to 1 Si", "CH3NCH*": "C to 1 Ir and 1 Si; N to 1 Si", "H*": "H to 1 Ir"}, "along_the_path": {"before": {"eV_against_the_top_on_the_structures_mesh": -0.35, "parting_C1–H3_Å": 1.11, "bonded": "C to 1 Ir; N to 1 Si"}, "top": {"eV_against_the_top_on_the_structures_mesh": 0.0, "parting_C1–H3_Å": 1.57, "bonded": "C to 1 Ir; H to 1 Ir; N to 1 Si"}, "after": {"eV_against_the_top_on_the_structures_mesh": -0.14, "parting_C1–H3_Å": 2.26, "bonded": "C to 1 Ir and 1 Si; H to 1 Ir; N to 1 Si"}}, "at_the_top": {"bonds_to_the_slab_Å": {"C1–Ir(s)": [2.06], "H3–Ir(s)": [1.71], "N4–Si(s)": [1.79]}, "own_bonds_Å": {"C1–H2": 1.1, "C1–N4": 1.35, "N4–C5": 1.45, "C5–H6": 1.1, "C5–H7": 1.1, "C5–H8": 1.1}, "bader_charge_e": -0.67, "bader_charges_e": {"C1": 0.35, "H2": 0.06, "H3": -0.09, "N4": -1.42, "C5": 0.34, "H6": 0.03, "H7": 0.03, "H8": 0.02}, "work_function_eV": {"clean": 4.95, "with_it": 4.47}, "d_band_centre_of_the_bonded_atoms_when_clean_eV": -2.11, "largest_move_of_a_slab_atom_Å": 0.25, "wavenumbers_cm-1": "605i 79 121 163 241 308 375 454 653 661 978 989 1088 1117 1233 1304 1406 1430 1444 1623 2922 2985 2990 3029", "structure_Å": "C1 0.00 0.00 1.23; H2 0.11 0.80 1.97; H3 -1.52 0.37 1.06; N4 0.02 -1.28 1.66; C5 -0.48 -1.70 2.96; H6 -1.58 -1.68 2.97; H7 -0.14 -2.73 3.16; H8 -0.10 -1.03 3.74; Ir(s) 0.61 0.17 -0.74; Ir(s) -1.99 1.18 -0.36; Si(s) 0.37 -2.15 0.12"}}, "notes": ["No barrier was sought between the gas and its adsorbed state."], "run_times": ["a search for a fragment's poses with the learned potential PET-MAD (104 atoms): 427 s on 16 vCPUs (Intel Xeon).", "a search for a step's saddles with the learned potential PET-MAD (104 atoms): 860 s on 16 vCPUs (AMD EPYC).", "rev-vdW-DF2 search for a saddle and its ends in our DFT code, with the learned potential PET-MAD choosing the steps, 2 runs (104 atoms): 688 to 832 s each on 16 vCPUs (AMD EPYC).", "rev-vdW-DF2 relaxation of a slab in our DFT code (96 atoms): 55 s on 16 vCPUs (AMD EPYC).", "rev-vdW-DF2 single point on a slab in our DFT code, with a search for lower electronic states, 3 runs (96 to 104 atoms): 29 to 268 s each on 16 vCPUs (AMD EPYC).", "r²SCAN+rVV10 single point on a slab in our DFT code, with a search for lower electronic states, 2 runs (96 to 104 atoms): 116 to 164 s each on 16 vCPUs (AMD EPYC).", "optB88-vdW single point on a slab in our DFT code, with a search for lower electronic states, 2 runs (96 to 104 atoms): 31 to 42 s each on 16 vCPUs (AMD EPYC).", "RPBE single point on a slab in our DFT code, with a search for lower electronic states, 2 runs (96 to 104 atoms): 21 to 70 s each on 16 vCPUs (AMD EPYC, Intel Xeon).", "searches for saddles and their ends with a learned potential, and not DFT (104 atoms): 22 s on one shared H100.", "rev-vdW-DF2 force constants of an adsorbate by finite differences in our DFT code, 2 runs (104 atoms): 509 to 603 s each on 16 vCPUs (AMD EPYC)."]}